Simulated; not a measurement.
{"formula": "AgBiW2O8", "space_group": "I-4", "property": "spin–orbit splittings at the band edges", "method": {"name": "r²SCAN with spin–orbit coupling", "program": "dft", "known_error": "In our tests on 11 semiconductors with no atom heavier than tellurium, r²SCAN's split-off energies were typically 5% under the measured ones (in Carrier and Wei, arXiv:cond-mat/0403409), while its gaps are usually too narrow, and its spin splittings have had only one test against measurement (Sakano et al., arXiv:1205.3005)."}, "notes": ["The bands, and so the gap, were made self-consistent with spin–orbit coupling, with no atom moved.", "Coordinates of k are in the reciprocal axes of the conventional cell.", "The remaining notes are on the crystal's structure and ground state.", "r²SCAN puts Cu's and Ag's filled d levels too high, so such a compound's gap is typically 0.8 to 1.5 eV too narrow, and can close.", "With spin–orbit coupling a gap in r²SCAN is usually too narrow, so it needn't be nearer the real one than the gap without."], "structure": {"cell": {"a": 5.311, "c": 11.467}, "sites": [["Ag", "2a", 0, 0, 0], ["Bi", "2c", 0, 0.5, 0.25], ["W", "2b", 0, 0, 0.5], ["W", "2d", 0, 0.5, 0.75], ["O", "8g", 0.1457, 0.237, 0.4116], ["O", "8g", 0.1592, 0.7371, 0.8331]], "relaxed_in": "r²SCAN", "starting_structure": "a calculated one from the Open Quantum Materials Database"}, "values": {"r²SCAN_gap_without_the_coupling_eV": 2.76, "r²SCAN_gap_with_the_coupling_eV": 2.13, "valence_top_at": "near k = (0.13, 0.08, 0.96)", "conduction_bottom_at": "near k = (0.44, 0.06, 0)", "valence_spin_splitting_meV": 70, "valence_spin_splitting_coefficient_α_eV_Å": 0.19, "conduction_spin_splitting_meV": 260}, "ground_state": {"method": "r²SCAN", "program": "dft", "energy_above_hull_meV_per_atom": 11, "magnetic_order": "none"}, "notes_on_the_results": {"notes": ["Without the coupling, the valence edge at the zone-boundary point k = (0, 0, 1) has three levels within 91 meV. With it, the second pair of levels there lies 180 meV lower than the first, and the third 235 meV lower. The closest fit to one threefold level has a split-off energy of 191 meV, with the reverse of the coupling's sign in p orbitals. That doesn't count as a value, since without the coupling another level lies 672 meV lower, and the coupling here may be strong enough to mingle the two.", "Without the coupling, the conduction edge isn't a threefold level that lies clear of the other bands, so it gets no split-off energy.", "Spins at the valence edge: the band's two branches lie 70 meV apart. The edge lies 0.179 Å⁻¹ from the zone-boundary point k = (0, 0, 1), where time reversal makes them meet, and 18 meV higher than the band there. Near that point they part by 2αk, with a linear coefficient α of 0.19 eV Å across [0 0 1] and next to nothing along it. The spins turn the opposite way to k as k goes round the point, in Dresselhaus's pattern. Their component along any one axis makes up at most 50% of their squared length, with each direction of k weighted by its splitting squared. Rashba's pattern makes up 0% of the spins' squared length, with the same weights.", "Spins at the conduction edge: the band's two branches lie 257 meV apart. The edge is a valley away from the k-points at which time reversal makes them meet, so it has no linear coefficient. Of such points the band comes nearest to the edge at the zone-boundary point k = (0.5, 0, 0.5), 123 meV higher, near which its branches part by 2αk, with α of 0.60 eV Å roughly along [3 −2 3], 0.25 roughly along [3 0 −1], and next to nothing at right angles to both.", "The remaining notes are on the crystal's structure and ground state.", "The crystal lies 11 meV per atom above another structure of this formula, one from the Materials Project in space group C2/m."]}, "run_times": {"this_property": ["r²SCAN+SOC single point with band energies (12 atoms, 75 k-points, with a search for the band edges over many further k-points): 29 s on 16 vCPUs (AMD EPYC)."]}}